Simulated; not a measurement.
{"subject": "HfS₂ with As on 5.56% of the S sites (1.7×10²¹ cm⁻³)", "series": ["Dopants on 5.56% of the S sites of HfS₂ (1.7×10²¹ cm⁻³)", "As on S in HfS₂"], "host": {"name": "HfS₂", "space_group": "P-3m1", "conventional_vectors_ang": {"a": [1.815, -3.144, 0.0], "b": [1.815, 3.144, 0.0], "c": [0.0, 0.0, 5.88]}, "about": "Its lattice was relaxed beforehand in our DFT code, with r²SCAN+rVV10. It's the bulk layered crystal, and not a monolayer. Where the cell has several layers, only one holds a dopant.", "conduction_edge_at": "L", "valence_edge_at": "a point 0.17 Å⁻¹ from Γ"}, "cell": {"about": "One neutral dopant in a periodic cell with the undoped lattice, so the dopants form an ordered array, all of them substitutional, with no pairs, clusters or compensating defects. It doesn't show whether so much can be dissolved, or how much of it would be active in a real sample. In particular, one neutral dopant can't form a negative DX centre by taking another's electron.", "formula": "Hf9S17As", "nearest_dopants_apart_ang": 8.6, "vectors_ang": [[0.0, 6.288, 5.88], [5.446, 3.144, -5.88], [-5.446, 3.144, -5.88]]}, "structure": {"method": "r²SCAN+rVV10 in VASP 6.6.1 (our patched build), on a k-mesh of 3×3×3, through Γ, with our own optimiser. PBEsol first relaxed 6 starts with no symmetry in a cell of 72 atoms: the dopant on its site, with its neighbours moved out or in, with a bond broken in either of two ways, and shaken. r²SCAN+rVV10 then relaxed the lowest few there, each with the symmetry that it nearly had, and the best once more with no symmetry and a bond stretched. The lowest, and up to three others that might be lower at this concentration, were then relaxed in this cell. A form with less symmetry is taken only if it's lower by about 0.03 eV. In r²SCAN+rVV10, a dopant whose valence differs from the replaced atom's began with a moment, and unless one is given lost it, or was lower without it. A hybrid's own relaxation, which wasn't run, might trap a carrier that this leaves free.", "site": "S site, beside 3 Hf", "point_group": "3m", "keeps_the_site's_symmetry": true, "dopant's_move_ang": 0.2, "bonds_ang": ["Hf 2.663", "Hf 2.663", "Hf 2.663"], "the_replaced_atom's_bonds_ang": ["Hf 2.539", "Hf 2.539", "Hf 2.539"], "atoms_near_the_dopant_ang": ["As 0.000 0.000 0.000", "Hf 0.000 -2.106 -1.629", "Hf -1.824 1.053 -1.629", "Hf 1.824 1.053 -1.629", "S 0.000 2.084 2.799", "S 1.804 -1.042 2.799", "S -1.804 -1.042 2.799", "S 3.646 -0.006 -0.202", "S -3.646 -0.006 -0.202", "S -1.818 3.161 -0.202", "S 1.818 3.161 -0.202", "S 1.828 -3.155 -0.202", "S -1.828 -3.155 -0.202", "S -1.810 -1.045 -3.057", "S 1.810 -1.045 -3.057", "S 0.000 2.090 -3.057"]}, "lattice_strain": {"method": "r²SCAN+rVV10 in VASP 6.6.1 (our patched build): the doped cell's stress, less the undoped cell's and corrected for the plane waves' cutoff and the forces left on its atoms, over the host's stiffness. This is the strain that would free the cell, to first order, averaged over the dopant's orientations. It includes the free carriers' own effect. The bands below are at the undoped lattice, and the gap's further change is the undoped host's under this strain, in r²SCAN+rVV10.", "known_error": "Against measured lattices, for 17 dopants in Si, Ge, diamond, GaAs, GaSb and two oxides, the median error in the strain over the dopants' density was 0.25 Å³, or 9%, with every sign right, which passed our check. In those oxides, Nb's in SrTiO₃ was 1% too large, and Sn's in In₂O₃ 37% too small. It has no layered host.", "mean_linear_strain_percent": -0.35, "by_axis_percent": {"across c": 0.255, "along c": -1.559}, "linear_strain_over_the_dopants'_density_ang3": -2.11, "gap's_further_change_eV": -0.053}, "bands": {"method": "Each method is a self-consistent run in VASP 6.6.1 (our patched build) on the structure above, with a Gaussian smearing of 0.08 eV and no spin–orbit coupling. Our own script unfolds its orbitals by projecting them on the host's Bloch states. A doped cell's band edge is where most of the weight of the host's edge state has gone, so the dopant's own states may lie in the gap beyond it. Where the dopant splits degenerate states, an edge or valley is the mean of those that fold onto one k-point of the cell. Changes are from the same cell with no dopant, and an edge's own shift is against the mean potential at the cores of the host's atoms beyond the dopant's neighbours. A share on an atom is that of the weight within all the atoms' spheres. Carriers count as free where over half of their orbital (or 35%, if that gives a whole number of them) lies on the host's few states nearest the edge, or nearly all on its nearest dozen, and the edge itself holds some. Two filled orbitals that share one such state evenly count as one. The plane waves reach 330 eV, with the PAW files As_GW, Hf_pv and S_GW. Levels are from the doped cell's valence edge, and their ranges are over the k-points that were run. The dopant's own are the states with over a quarter of their weight on it, within the energies that were looked at. For these levels, an edge that isn't well defined is taken as the undoped cell's, aligned by the potential at the cores, or, in a cell with no free carriers or partly filled band, as its lowest empty level, if that is higher.", "known_error": "Which of a dopant's carriers are bound, and its own levels, weren't checked against measurements, and one dopant in a cell can't be a mixture of charge states. Mo on 6.25% of In₂O₃'s In sites has no free electrons here in HSE06, though measured Mo-doped films have 2 to 5×10²⁰ cm⁻³. In our tests on F in ZnO and Al in Si, a cutoff of 620 eV with finer grids moved the meta-GGAs' change of gap, Fermi level and mass by at most 1%. For Al in 54 atoms of Si, a finer k-mesh moved HSE06's by 3%, 1% and under 1%. The array's shape matters. For 147 dopants in two shapes of cell, scaled to one concentration, r²SCAN's change of gap differed by a median of 0.012 eV (28% of it), and for one in ten by over 0.04 eV, or more than its own size.", "HSE06, a screened hybrid": {"k_mesh": "2×2×2, shifted off Γ", "spin": "It was started with a moment, and the array's moments are all parallel. An edge's level is the two spins' mean.", "outcome": "It gives no free carriers.", "moment_bohr_magnetons": {"cell": 1.0, "in_the_dopant's_sphere": 0.29, "in_its_neighbours'": 0.08}, "undoped_gap_eV": 1.851, "conduction_edge": {"shift_eV": 0.027, "weight_kept_percent": 98, "on_the_dopant_percent": 1.7, "minority_spin_over_majority_eV": 0.041}, "valence_edge": {"note": "It isn't well defined, since the dopant spreads its weight over levels that lie well apart.", "split_in_the_minority_spin_between": [{"shift_eV": -0.239, "weight_percent": 54}, {"shift_eV": 0.124, "weight_percent": 8}, {"shift_eV": 1.307, "weight_percent": 33}]}, "gap_between_the_cell's_filled_and_empty_bands_at_the_k_points_run_eV": 0.401, "impurity_bands_in_the_gap": [{"spin": "minority", "range_at_its_few_k_points_eV": [-0.15, 0.32], "on_the_dopant_percent": 31, "on_its_neighbours_percent": 19, "can_hold_electrons": 1}, {"spin": "minority", "range_at_its_few_k_points_eV": [0.72, 1.31], "on_the_dopant_percent": 34, "on_its_neighbours_percent": 28, "can_hold_electrons": 1}], "dopant's_own_levels": [{"shell": "p", "spin": "majority", "range_at_its_few_k_points_eV": [-0.57, -0.53], "on_the_dopant_percent": 30}, {"shell": "p", "spin": "minority", "range_at_its_few_k_points_eV": [0.72, 0.93], "on_the_dopant_percent": 34}], "energies_looked_at_eV": [-0.9, 4.9], "notes": ["Its k-mesh is too coarse to give a wide band's mean level or filling, and may part one such band into several entries."]}, "r²SCAN, a meta-GGA": {"k_mesh": "6×6×6, shifted off Γ", "spin": "It was started with a moment, and lost it.", "outcome": "The dopant mixes so strongly with the host's valence band that its holes are neither clearly free nor clearly bound, so they are given no number, Fermi level or mass.", "undoped_gap_eV": 1.388, "conduction_edge": {"shift_eV": 0.053, "weight_kept_percent": 99, "on_the_dopant_percent": 1.3}, "valence_edge": {"note": "It isn't well defined, since the dopant spreads its weight over levels that lie well apart.", "split_between": [{"shift_eV": -0.278, "weight_percent": 40}, {"shift_eV": 0.565, "weight_percent": 53}]}, "impurity_bands_in_the_gap": [{"mean_eV": 0.22, "range_eV": [-0.03, 0.54], "filled_percent": 63, "on_the_dopant_percent": 29, "on_its_neighbours_percent": 17, "can_hold_electrons": 2}], "dopant's_own_levels": [{"shell": "p", "lies": "in the gap", "mean_eV": 0.01, "range_eV": [-0.52, 0.54], "filled_percent": 85, "on_the_dopant_percent": 30}], "energies_looked_at_eV": [-0.9, 4.2], "notes": ["It may also have a state with a moment, as another method does. Their energies weren't compared."]}, "TASK, a meta-GGA made for band gaps": {"k_mesh": "6×6×6, shifted off Γ", "spin": "It was started with a moment, and the array's moments are all parallel. An edge's level is the two spins' mean.", "outcome": "The dopant mixes so strongly with the host's valence band that its holes are neither clearly free nor clearly bound, so they are given no number, Fermi level or mass.", "moment_bohr_magnetons": {"cell": 0.86, "in_the_dopant's_sphere": 0.25, "in_its_neighbours'": 0.05}, "undoped_gap_eV": 1.941, "conduction_edge": {"shift_eV": 0.041, "weight_kept_percent": 99, "on_the_dopant_percent": 1.1, "minority_spin_over_majority_eV": 0.019}, "valence_edge": {"note": "It isn't well defined, since the dopant spreads its weight over levels that lie well apart.", "split_in_the_minority_spin_between": [{"shift_eV": -0.232, "weight_percent": 51}, {"shift_eV": 0.841, "weight_percent": 42}]}, "impurity_bands_in_the_gap": [{"spin": "majority", "mean_eV": 0.15, "range_eV": [-0.08, 0.41], "filled_percent": 94, "on_the_dopant_percent": 28, "on_its_neighbours_percent": 15, "can_hold_electrons": 1}, {"spin": "minority", "mean_eV": 0.2, "range_eV": [-0.01, 0.53], "filled_percent": 87, "on_the_dopant_percent": 33, "on_its_neighbours_percent": 22, "can_hold_electrons": 1}, {"spin": "minority", "mean_eV": 0.51, "range_eV": [0.2, 0.87], "filled_percent": 24, "on_the_dopant_percent": 34, "on_its_neighbours_percent": 21, "can_hold_electrons": 1}], "dopant's_own_levels": [{"shell": "p", "lies": "in the valence band", "spin": "majority", "mean_eV": -0.05, "range_eV": [-0.68, 0.41], "filled_percent": 98, "on_the_dopant_percent": 30}, {"shell": "p", "lies": "in the gap", "spin": "minority", "mean_eV": 0.24, "range_eV": [-0.2, 0.87], "filled_percent": 68, "on_the_dopant_percent": 34}], "energies_looked_at_eV": [-0.7, 4.9]}, "LAK, a meta-GGA made for gaps and bonding": {"k_mesh": "6×6×6, shifted off Γ", "spin": "It was started with a moment, and the array's moments are all parallel. An edge's level is the two spins' mean.", "outcome": "The dopant mixes so strongly with the host's valence band that its holes are neither clearly free nor clearly bound, so they are given no number, Fermi level or mass.", "moment_bohr_magnetons": {"cell": 0.99, "in_the_dopant's_sphere": 0.29, "in_its_neighbours'": 0.07}, "undoped_gap_eV": 1.619, "conduction_edge": {"shift_eV": 0.032, "weight_kept_percent": 98, "on_the_dopant_percent": 1.6, "minority_spin_over_majority_eV": 0.033}, "valence_edge": {"note": "It isn't well defined, since the dopant spreads its weight over levels that lie well apart.", "split_in_the_minority_spin_between": [{"shift_eV": -0.223, "weight_percent": 54}, {"shift_eV": 0.119, "weight_percent": 7}, {"shift_eV": 1.044, "weight_percent": 33}]}, "gap_between_the_cell's_filled_and_empty_bands_at_the_k_points_run_eV": -0.212, "impurity_bands_in_the_gap": [{"spin": "minority", "mean_eV": 0.07, "range_eV": [-0.13, 0.39], "filled_percent": 96, "on_the_dopant_percent": 31, "on_its_neighbours_percent": 21, "can_hold_electrons": 1}, {"spin": "minority", "mean_eV": 0.68, "range_eV": [0.18, 1.08], "filled_percent": 6, "on_the_dopant_percent": 34, "on_its_neighbours_percent": 28, "can_hold_electrons": 1}], "dopant's_own_levels": [{"shell": "p", "lies": "in the valence band", "spin": "majority", "mean_eV": -0.12, "range_eV": [-0.54, 0.26], "filled_percent": 100, "on_the_dopant_percent": 28}, {"shell": "p", "lies": "in the gap", "spin": "minority", "mean_eV": 0.26, "range_eV": [-0.29, 1.08], "filled_percent": 62, "on_the_dopant_percent": 32}], "energies_looked_at_eV": [-0.7, 4.4], "notes": ["The cell's own gap is negative, as its filled and empty bands overlap."]}}, "run_times": ["PBEsol relaxation of a doped cell in VASP, 6 runs (72 atoms): 640 to 1,243 s each on 8 vCPUs (AMD EPYC, Intel Xeon).", "r²SCAN+rVV10 relaxation of a doped cell in VASP, 2 runs (72 atoms): 1,924 to 2,984 s each on 32 vCPUs (AMD EPYC, Intel Xeon).", "r²SCAN+rVV10 relaxation of a doped cell in VASP, 2 runs (27 atoms): 370 to 881 s each on 16 vCPUs (AMD EPYC).", "r²SCAN bands of the doped cell in VASP (27 atoms): 623 s on 16 vCPUs (Intel Xeon).", "r²SCAN+rVV10 stress of the doped cell in VASP (27 atoms): 10,510 s on 16 vCPUs (AMD EPYC).", "r²SCAN+rVV10 stress of the undoped cell in VASP (27 atoms): 596 s on 16 vCPUs (Intel Xeon).", "r²SCAN bands of the doped cell in VASP (27 atoms): 2,775 s on 32 vCPUs (AMD EPYC).", "r²SCAN bands of the undoped cell in VASP (27 atoms): 322 s on 32 vCPUs (AMD EPYC).", "r²SCAN bands of the undoped cell with carriers in a uniform background in VASP (27 atoms): 357 s on 32 vCPUs (AMD EPYC).", "TASK bands of the doped cell in VASP (27 atoms): 458 s on 32 vCPUs (Intel Xeon).", "TASK bands of the undoped cell in VASP (27 atoms): 454 s on 32 vCPUs (AMD EPYC).", "TASK bands of the undoped cell with carriers in a uniform background in VASP (27 atoms): 326 s on 32 vCPUs (Intel Xeon).", "LAK bands of the doped cell in VASP (27 atoms): 499 s on 32 vCPUs (AMD EPYC).", "LAK bands of the undoped cell in VASP (27 atoms): 320 s on 32 vCPUs (AMD EPYC).", "LAK bands of the undoped cell with carriers in a uniform background in VASP (27 atoms): 254 s on 32 vCPUs (Intel Xeon).", "HSE06 bands of the doped cell in VASP (27 atoms): 758 s on 32 vCPUs (Intel Xeon).", "HSE06 bands of the undoped cell in VASP (27 atoms): 431 s on 32 vCPUs (AMD EPYC)."]}